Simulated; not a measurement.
{"formula": "Li2SO4·H2O", "space_group": "P2_1", "property": "relaxed structure and ground state", "method": {"name": "PBE", "program": "VASP 6.6.1", "in_general": "The crystal is relaxed with density functional theory in VASP, a plane-wave PAW code, using PBE, a GGA functional, with spin. DFT starts from a learned potential's guess (PET-MAD or PET-OMat) where that lies near the starting structure, and from the starting structure too where the guess goes far. A few collinear magnetic orders are tried wherever a moment survives, and the relaxation keeps the starting symmetry unless such an order lowers it. All this is at 0 K, for perfectly ordered crystals, without zero-point energy, spin–orbit coupling, a Hubbard U or long-range dispersion forces. VASP gives the energies, forces and stresses, and our own optimiser moves the atoms and the cell, with the stress corrected for the finite cutoff."}, "values": {"volume_Å3_per_atom": 10.82, "density_g_per_cm3": 1.96, "formation_energy_eV_per_atom": -1.638, "band_gap_eV": 5.62, "least_direct_gap_eV": 5.62, "magnetic_order": "none"}, "structure": {"cell": {"a": 5.561, "b": 4.912, "c": 8.29, "beta": 107.17}, "sites": [["Li", "2a", 0.0605, 0, 0.3953], ["Li", "2a", 0.1971, 0.5149, 0.0058], ["H", "2a", 0.4678, 0.8668, 0.3175], ["H", "2a", 0.4908, 0.6076, 0.5476], ["S", "2a", 0.2045, 0.018, 0.7911], ["O", "2a", 0.0687, 0.1286, 0.6201], ["O", "2a", 0.0962, 0.1436, 0.9191], ["O", "2a", 0.1664, 0.7163, 0.7902], ["O", "2a", 0.4117, 0.9419, 0.4103], ["O", "2a", 0.4761, 0.0869, 0.8314]], "relaxed_in": "PBE", "starting_structure": "a measured one from the Crystallography Open Database", "before_relaxation": {"space_group": "P2_1", "cell": {"a": 5.454, "b": 4.857, "c": 8.173, "beta": 107.37}, "sites": [["Li", "2a", 0.0609, 0, 0.3943], ["Li", "2a", 0.1967, 0.5103, 0.0062], ["H", "2a", 0.4673, 0.9042, 0.3082], ["H", "2a", 0.4955, 0.643, 0.5634], ["S", "2a", 0.2076, 0.0134, 0.7922], ["O", "2a", 0.0662, 0.1273, 0.6217], ["O", "2a", 0.1003, 0.1364, 0.9217], ["O", "2a", 0.169, 0.7148, 0.7896], ["O", "2a", 0.4127, 0.9854, 0.397], ["O", "2a", 0.478, 0.0844, 0.8297]]}}, "measured": ["Measured at an unlisted temperature: a = 5.454 Å, b = 4.857 Å, c = 8.173 Å and β = 107.37° (Smith et al., The Journal of Chemical Physics, 1968; COD 1008190). The relaxed volume is 4.7% larger. In the measured cell, the relaxed fractional coordinates put every atom within 0.20 Å of its measured place."], "notes_on_the_results": {"notes": ["Relaxed Li₂SO₄·H₂O: space group P2_1, 20 atoms in the primitive cell, 10.82 Å³ per atom, 1.96 g/cm³", "Neighbours: Li1 has 4 O at 1.94 to 1.98 Å [LiO₄ tetrahedron, angles 102 to 122°]. Li2 has 4 O (1 at 1.95, 1 at 1.98 and 2 at 2.01 Å) [LiO₄ tetrahedron, angles 101 to 122°]. H1 and H2 have 1 O at 0.98 Å, and face 1 O at 1.93 to 1.97 Å (O–H···O 154 to 156°). S has 4 O (1 at 1.49 and 3 at 1.50 Å). O1, O2 and O3 have 1 S at 1.50 Å and 2 Li at 1.95 to 2.01 Å. O4 has 2 H at 0.98 Å (109° apart) and 1 Li at 1.94 Å. O5 has 1 S at 1.49 Å and 1 Li at 1.95 Å. The shortest Li–Li distance is 3.19 Å.", "Formation energy: −1.638 eV per atom, from bcc Li (space group Im-3m), H₂ molecules, orthorhombic S₈ (space group Fddd) and O₂ molecules.", "Magnetism: no moments survive from a start with parallel spins.", "Band gap (PBE): 5.62 eV, direct, at Γ."]}, "run_times": {"this_calculation": ["VASP, PBE single point, 2 runs (20 atoms): 26 s (24 k-points, spin-polarised, light settings) and 35 s (90 k-points) on 32 vCPUs (Intel Xeon).", "The learned potential PET-OMat, finite-difference Hessian to precondition DFT's relaxation (20 atoms): 18 s on 4 vCPUs (AMD EPYC).", "VASP, PBE relaxation (20 atoms, 24 k-points, 8 steps): 1.7 min on 32 vCPUs (Intel Xeon).", "VASP, PBE single point with band energies (20 atoms, 48 k-points, bands at 117 k-points): 61 s on 32 vCPUs (Intel Xeon).", "Together these used 2.0 vCPU-hours."]}}